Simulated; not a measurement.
{"formula": "YbIn3", "space_group": "Pm-3m", "property": "relaxed structure and ground state", "method": {"name": "MS2", "program": "VASP 6.6.1", "in_general": "The crystal is relaxed with density functional theory in VASP, a plane-wave PAW code, using MS2, a meta-GGA functional, with spin. DFT starts from a learned potential's guess (PET-MAD or PET-OMat) where that lies near the starting structure, and from the starting structure too where the guess goes far. A few collinear magnetic orders are tried wherever a moment survives, and the relaxation keeps the starting symmetry unless such an order lowers it. All this is at 0 K, for perfectly ordered crystals, without zero-point energy, spin–orbit coupling, a Hubbard U or long-range dispersion forces. VASP gives the energies, forces and stresses, and our own optimiser moves the atoms and the cell, with the stress corrected for the finite cutoff. In our tests, runs on one structure settled in states up to 0.17 eV per atom apart, and volumes were up to 8% too small."}, "notes": ["Yb's 4f electrons are in the valence. Functionals often place such levels poorly, and we haven't tested MS2 on them."], "values": {"volume_Å3_per_atom": 23.61, "density_g_per_cm3": 9.1, "formation_energy_eV_per_atom": -0.456, "band_gap_eV": 0.0, "magnetic_order": "none"}, "structure": {"cell": {"a": 4.554}, "sites": [["Yb", "1a", 0, 0, 0], ["In", "3c", 0, 0.5, 0.5]], "relaxed_in": "MS2", "starting_structure": "a measured one from the Crystallography Open Database", "before_relaxation": {"space_group": "Pm-3m", "cell": {"a": 4.611}, "sites": [["Yb", "1a", 0, 0, 0], ["In", "3c", 0, 0.5, 0.5]]}}, "measured": ["Measured at an unlisted temperature: a = 4.611 Å (Buschow et al., Journal of Chemical Physics 50, 137, 1969; COD 1537967). The relaxed volume is 3.7% smaller."], "notes_on_the_results": {"notes": ["Relaxed YbIn₃: space group Pm-3m, 4 atoms in the primitive cell, 23.61 Å³ per atom, 9.10 g/cm³", "Neighbours: Yb has 12 In at 3.22 Å [cuboctahedron]. In has 4 Yb at 3.22 Å and 8 In at 3.22 Å [cuboctahedron].", "Formation energy: −0.456 eV per atom, from fcc Yb (space group Fm-3m) and tetragonal In (space group I4/mmm).", "Magnetism: no moments survive from a start with parallel spins. The first, coarse run had moments, which died in the relaxation.", "Band gap (MS2): none, so it is a metal. The density of states at the Fermi level, averaged over about 0.1 eV, is 0.41 per eV per atom."]}, "run_times": {"this_calculation": ["VASP, MS2 single point (4 atoms, 54 k-points, spin-polarised, light settings): 4.8 min on 4 vCPUs (AMD EPYC).", "The learned potential PET-OMat, finite-difference Hessian to precondition DFT's relaxation, 3 runs (4 atoms): 8 to 23 s each on 4 vCPUs, summing to 46 s.", "VASP, MS2 relaxation, 2 runs (4 atoms, 256 k-points, spin-polarised): 31 min (5 steps) and 52 min (6 steps) on 4 vCPUs (AMD EPYC).", "VASP, MS2 relaxation (4 atoms, 1,372 k-points, 3 steps): 8.8 min on 16 vCPUs (AMD EPYC).", "VASP, MS2 single point with band energies (4 atoms, 500 k-points, bands at 55 k-points): 8.3 min on 4 vCPUs (AMD EPYC).", "Together these used 8.8 vCPU-hours."]}}